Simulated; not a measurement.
{"formula": "C3H9Li2NO7S", "space_group": "P-1", "property": "band gap", "method": {"name": "HSE06, without phonons or spin–orbit coupling, but for the values that name the coupling", "program": "dft"}, "notes": ["Coordinates of k are in the reciprocal axes of the conventional cell."], "caution": "The crystal's structure or ground state is in some doubt; see the notes after the results.", "structure": {"cell": {"a": 5.042, "b": 9.227, "c": 9.647, "alpha": 63.76, "beta": 82.8, "gamma": 86.25}, "sites": [["Li", "2i", 0.2289, 0.249, 0.1909], ["Li", "2i", 0.2389, 0.882, 0.9109], ["C", "2i", 0.258, 0.702, 0.4609], ["C", "2i", 0.2958, 0.8131, 0.6553], ["C", "2i", 0.4389, 0.733, 0.5585], ["O", "2i", 0.0518, 0.8487, 0.6428], ["O", "2i", 0.1362, 0.1697, 0.045], ["O", "2i", 0.221, 0.476, 0.1053], ["O", "2i", 0.1968, 0.3879, 0.7824], ["O", "2i", 0.2783, 0.1119, 0.8244], ["O", "2i", 0.4204, 0.7594, 0.0898], ["O", "2i", 0.4299, 0.8398, 0.7437], ["N", "2i", 0.1771, 0.8583, 0.3352], ["H", "2i", 0.0342, 0.8449, 0.2738], ["H", "2i", 0.0536, 0.5217, 0.1333], ["H", "2i", 0.0779, 0.6398, 0.5313], ["H", "2i", 0.0975, 0.9377, 0.3786], ["H", "2i", 0.3592, 0.631, 0.4046], ["H", "2i", 0.3422, 0.9098, 0.258], ["H", "2i", 0.352, 0.5524, 0.0976], ["H", "2i", 0.3919, 0.1916, 0.5142], ["H", "2i", 0.5227, 0.6187, 0.6388], ["S", "2i", 0.2963, 0.2302, 0.8896]], "relaxed_in": "r²SCAN+rVV10", "starting_structure": "a measured one from the Crystallography Open Database"}, "values": {"band_gap_eV": 7.2, "gap_type": "indirect", "valence_top_at": "zone-boundary point k = (0.5, 0.5, 0.5)", "conduction_bottom_at": "zone-boundary point k = (0, 0, 0.5)", "least_direct_gap_eV": 7.24, "least_direct_gap_at": "zone-boundary point k = (0, 0, 0.5)", "band_gap_with_spin_orbit_eV": 7.2}, "ground_state": {"method": "r²SCAN+rVV10", "program": "dft", "energy_above_hull_meV_per_atom": 60, "band_gap_eV": 5.84, "magnetic_order": "none"}, "notes_on_the_results": {"notes": ["Spin–orbit coupling doesn't change the gap in r²SCAN on this structure, and so is taken not to change HSE06's.", "The remaining notes are on the crystal's structure and ground state.", "The crystal's relaxation moved far from the starting structure.", "Its volume ends 5% smaller than in the measured structure from which it began. The calculation leaves out thermal and zero-point expansion."], "on_the_method": {"known_error": "In our tests on 19 crystals other than halides to which it gave over 6 eV, HSE06 missed the measured gap, mostly an edge of absorption, by 0.65 eV on average, and was usually too narrow."}}, "run_times": {"this_property": ["HSE06 single point with band energies (46 atoms, 16 k-points, bands at 4 k-points): 28 s on 16 vCPUs (AMD EPYC).", "r²SCAN single point, 2 runs (46 atoms): 7 s (36 k-points) and 18 s (112 k-points) on 16 vCPUs (AMD EPYC).", "r²SCAN single point with band energies, 2 runs (46 atoms, 36 k-points): 11 s (bands at 29 k-points) and 19 s (bands at 113 k-points) on 16 vCPUs (AMD EPYC).", "r²SCAN+SOC single point with band energies (46 atoms, 36 k-points, with a search for the band edges over many further k-points): 31 s on 16 vCPUs (AMD EPYC).", "Together these used 30 vCPU-minutes.", "Of these, the runs added for a study of the band edges with spin–orbit coupling (methods run: r²SCAN, r²SCAN+SOC) used 23 vCPU-minutes.", "A calculation may also rest on runs that weren't added for it."]}}